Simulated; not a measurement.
{"formula": "HfRh5Si", "space_group": "P4/mmm", "property": "optical response and colour of a metal", "method": {"name": "r²SCAN", "program": "dft", "known_error": "In our tests on 21 metals, its reflectance near 633 nm missed the measured one by 4 percentage points in the median, but by 19 to 28 in copper, TiN and AuAl₂, and in an earlier test by 38 in VN."}, "notes": ["The spectrum is that of independent particles, without local fields or spin–orbit coupling. The free electrons' damping isn't calculated, but taken as 0.1 eV. The transitions between bands are smeared by 0.1 eV, and their lifetimes, which would smooth peaks and dips, are left out.", "A reflectance is a flat surface's at normal incidence, and the colour is that of its mirror reflection in daylight. They and ε are means over polarisations. The film is free-standing and has that mean ε, and the sunlight is AM1.5G. The sphere is far smaller than the wavelength, and a value for a range is a mean over photon energy. The dip is the lowest clear local minimum from 390 to 750 nm, and its place is only rough.", "The lowest plasmon is taken as the first energy at which ε₁ rises through zero with an ε₂ under 2, or under 5 if that zero is sharp. The strongest peak of energy loss can lie far higher. Over 8 eV ε₁ often grazes zero, so the plasmon can be many eV wide, and another zero could have counted. Its energy hasn't been tested against measurement."], "values": {"unscreened_plasma_energy_of_free_electrons_eV": 4.88, "least_unscreened_plasma_energy_over_polarisations_eV": 4.54, "polarisation_of_plasmon_and_onset": "none, as they are those of the mean ε", "lowest_plasmon_eV": 22.19, "interband_onset_eV": null, "reflectance_percent": {"450 nm": 57, "550 nm": 49, "633 nm": 55, "650 nm": 57}, "permittivity_at_633_nm": {"ε1": -1.9, "ε2": 19}, "dip_in_reflectance": {"wavelength_nm": 550, "reflectance_percent": 49}, "interband_ε2": {"0.5 eV": 97, "0.75 eV": 53, "1 eV": 40, "1.25 eV": 32, "1.5 eV": 26, "2 eV": 18, "3 eV": 22, "5 eV": 9.4}, "plasmonic_quality_−ε1/ε2_at_633_nm": 0.1, "colour_CIELAB": {"L*": 77, "a*": 5, "b*": -5, "C*": 7}, "sunlight_absorbed_by_an_opaque_piece_percent": 38, "daylight_through_a_10_nm_film_percent": 24, "width_of_hyperbolic_range_eV": 0.0, "absorption_of_a_small_sphere_in_water_um2_per_um3": {"400 to 700 nm": 12, "700 to 1350 nm": 4.7}, "mean_interband_ε2_from_800_to_2500_nm": 46}, "structure": {"cell": {"a": 3.969, "c": 6.585}, "sites": [["Hf", "1a", 0, 0, 0], ["Rh", "1c", 0.5, 0.5, 0], ["Rh", "4i", 0, 0.5, 0.2925], ["Si", "1d", 0.5, 0.5, 0.5]], "relaxed_in": "r²SCAN", "starting_structure": "a calculated one from the Alexandria database"}, "ground_state": {"method": "r²SCAN", "program": "dft", "energy_above_hull_meV_per_atom": 63, "magnetic_order": "none"}, "notes_on_the_results": {"notes": ["The free electrons' plasma energy is 4.88 eV (5.0 across c and 4.5 along c). The mean ε₁ first rises through zero at 2.06 eV, but with an ε₂ of 18 that is too damped to count as a plasmon. The lowest zero that is sharp, or has little loss, is the plasmon at 22.19 eV.", "Up to 8 eV, the mean ε₂ of the transitions between bands has a local peak of 23 at 2.7 eV. It is already over 1 at 0.3 eV, the lowest energy that is looked at, so no onset is given. A clear window, in which it stays under 1 just above the plasmon, is looked for only where the plasmon lies under 5 eV.", "At 633 nm, depending on the polarisation, it reflects 53% across c and 60% along c, a contrast of 7 points.", "The absorption of a small sphere of it in water has no strong, clear peak between 0.5 and 5 eV, but rises to 56 μm² per μm³ by 5 eV. The sphere's plasmon needs ε₁ near −3.5 and a small ε₂.", "From 1.96 eV to 2.84 eV, ε₁ is negative for one polarisation and positive for another, and that is the widest of several such stretches. But to count as hyperbolic it has to be larger in size than ε₂ in both, and no such range is 0.05 eV wide. Within that stretch it comes nearest at 2.61 eV, where ε is 6.5 + 27i across c and −4.2 + 18i along c."]}, "run_times": {"this_property": ["r²SCAN single point with independent-particle optics (7 atoms, 576 k-points, 122 bands, k·p interpolation between the k-points): 2.4 min on 4 vCPUs (Intel Xeon)."]}}